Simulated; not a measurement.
{"formula": "Sm2CoGe2", "space_group": "C2/m", "property": "magnetic moments under pressure", "method": {"name": "r²SCAN, from cells of slightly less and more volume with the shape and atoms relaxed, at 0 K", "program": "our DFT code", "known_error": "In our tests of r²SCAN on three strongly magnetic metals, the net moment's fall with pressure was within 12% of the measured one in two of them, but three times too small in YFe₂, and in 29 crystals whose d ln m/d ln V was 1 or more, another meta-GGA found no magnetic order in half, and typically differed by a factor of two in the rest; none of those tests used our PAW files with 4f in the core."}, "notes": ["The remaining notes are on the crystal's structure and ground state.", "Sm is calculated as trivalent, with its 4f electrons held in the core, so their moment and levels are left out. Its PAW file is pslibrary's, regenerated with an added f projector that was set by agreement with VASP.", "r²SCAN puts the magnetic metals Cr, Fe and Co too low in energy beside many of their compounds, so one that has been made can seem unstable, most of all where that element is among its competing phases.", "A non-collinear magnetic order, of which none was calculated, may be lower.", "r²SCAN can give a metal moments that are too large, or that the real one lacks, and can choose the wrong order."], "caution": "The crystal's structure or ground state is in some doubt; see the notes after the results.", "values": {"log_moment_slope_with_log_volume": 1.32, "hydrostatic_bulk_modulus_GPa": 81.3}, "structure": {"cell": {"a": 10.837, "b": 4.26, "c": 10.399, "beta": 119.21}, "sites": [["Sm", "4i", 0.0039, 0, 0.3315], ["Sm", "4i", 0.1851, 0, 0.1002], ["Co", "4i", 0.2767, 0, 0.6248], ["Ge", "4i", 0.3406, 0, 0.4283], ["Ge", "4i", 0.4942, 0, 0.13]], "relaxed_in": "r²SCAN", "starting_structure": "a calculated one from the Materials Project"}, "ground_state": {"method": "r²SCAN", "program": "our DFT code", "energy_above_hull_meV_per_atom": 38, "magnetic_order_without_4f_moments": "antiferromagnetic"}, "notes_on_the_results": {"notes": ["With 2% less and more volume (steps of 0.02 in ln V), and the shape and atoms relaxed, in the same magnetic order, the pressure changes by +1.72 and −1.53 GPa, which is a bulk modulus of 81.3 GPa. Each 1% of volume changes a by 0.45%, b by 0.22% and c by 0.35%, and the angles too.", "The integral of the spin density's size, which is 0.44 μB per atom, changes by −2.56% when squeezed and by +2.73% when stretched, so d ln m/d ln V is 1.32.", "The remaining notes are on the crystal's structure and ground state.", "In its magnetic order, a distortion shifts atoms by up to 0.04 Å, which is averaged out in the structure that is given."]}, "run_times": {"this_property": ["Our DFT code, r²SCAN relaxation in a fixed cell, 9 runs (40 atoms, 120 k-points, spin-polarised): from 6.2 min (3 steps) to 9.6 min (4 steps) on 16 vCPUs, summing to 74 min."]}}